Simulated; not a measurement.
{"fragment": "cyclo[C(CH2CH3)(SiH2)CHCHCHCH]", "formula": "SiC7H11", "face": "CsCl-type RuSi(110)", "about": "Part of a network of reactions for the thermal atomic layer deposition of RuSi on itself. The slab was cut from the crystal at rev-vdW-DF2's lattice (a = 2.931 Å), and is 6.3 Å thick, with its lowest 50% of atoms held and Ru and Si outermost. In rev-vdW-DF2 it had the lowest surface energy of 8 endings of 5 low-index faces that aren't polar, each in its smallest cell, at chemical potentials midway between those of the film's equilibria with its two neighbouring solids. In rev-vdW-DF2's tests of this slab with Cl, CO and an adatom, a finer k-mesh than the energies' moved an energy of adsorption by up to 0.03 eV (1.5%), a wider cell (where the site was the same) by 0.02 eV (1.1%), and more held layers by 0.04 eV (2.2%), where the percentages are of those energies' mean size. The film is taken to be this form of the crystal, though it may grow in another, or be amorphous.", "method": "Plane-wave PAW DFT. rev-vdW-DF2 made the structures and vibrations, from starts that learned potentials proposed, and r²SCAN+rVV10, optB88-vdW and RPBE are single points on those structures. optB88-vdW is close kin to rev-vdW-DF2, so their agreement shows little, and RPBE has no dispersion, so it binds large fragments too weakly. A star marks what is adsorbed. Each fragment is alone in its cell on a clean face, where a film that grows is crowded and rough. Energies are electronic, with no zero-point energy unless they say so. The slab is Ru32Si32, with its lowest 32 atoms held, in a cell of 0.97 nm² by 25 Å, with a dipole correction. Its k-mesh is 2×2 shifted for structures and 3×3 for energies, which are extrapolated from a Gaussian smearing of 0.2 eV. Each energy had a search for lower electronic states. rev-vdW-DF2's also tested for a magnet, and the other methods have spin only where it found one. Free molecules and solids were relaxed in rev-vdW-DF2 too, in cells and meshes of their own, and each method has one cutoff for them and the slab. Atoms count as bonded within 1.22 times the sum of their covalent radii plus 0.1 Å, and hollows of different stacking aren't told apart. Wavenumbers are with the slab held still, so by the reduced mass the stretch of a bond to one of its atoms is too low, by up to about half where that atom is much the lighter.", "search": "The learned potential PET-MAD relaxed 112 starts, which were made by docking it at random sites. It then tried 96 changes to the lowest. Another learned potential relaxed 144 more starts. DFT relaxed 2 of the proposed structures.", "known_errors": ["Against 9 binding energies of H, O and small molecules on Ru, Rh and Ir, derived from measurements, the mean absolute error was 0.33 eV (29% of the mean size) in rev-vdW-DF2, 0.49 (43%) in r²SCAN+rVV10, 0.33 (29%) in optB88-vdW and 0.29 (25%) in RPBE. In rev-vdW-DF2, all of them were too strong. RPBE's error is mostly that of NH₃ and two alkanes, which it binds too weakly or not at all. In rev-vdW-DF2, 7 differences between them of over 0.2 eV (0.61 on average) were 25% off, and 100% had the right sign. So rev-vdW-DF2 missed our pass mark (0.2 eV and 25%, with differences under 50% off and 85% right in sign). Trends between faces are barely tested. No measured case had a halogen, a precursor or a large ligand, or was on Mo or a compound.", "A random 75 early fragments were searched again, about three times as hard and from another seed. In rev-vdW-DF2 that found a state over 0.1 eV lower (3% of a mean formation energy) in 6 of them, by at most 0.8 eV. The larger ones among them had had about 50 to 65 starts on PET-MAD, where later ones have 112."], "first_starts_that_became_something_else_on_PET-MAD": {"[CH3][CH2][C]12[CH][CH][CH][CH]1[SiH2]2*": 9, "cyclo[C(CH2CH3)(SiH)CHCHCHCH]* + H*": 7, "cyclo[C(CH2CH3)CH(SiH2)CHCHCH]*": 2, "cyclo[C(CH2CH3)CH(SiH)CHCHCH]* + H*": 1}, "formation_energy_eV": {"reaction": "7 CH4(g) + SiH4(g) → cyclo[C(CH2CH3)(SiH2)CHCHCHCH]* + 10.5 H2(g)", "rev-vdW-DF2": 4.91, "r²SCAN+rVV10": 5.69, "optB88-vdW": 5.16, "RPBE": 7.78, "range": "2.87 eV, 49% of their mean size (0.78 eV without RPBE)", "signs": "agree"}, "in_rev-vdW-DF2": {"bonded": "Si to 2 Ru and 1 Si; H to 1 Ru; C to 1 Ru (×4)", "bonds_to_the_slab_Å": {"Si9–Ru(s)": [2.4, 2.56], "Si9–Si(s)": [2.63], "H10–Ru(s)": [1.75], "C12–Ru(s)": [2.33], "C14–Ru(s)": [2.27], "C16–Ru(s)": [2.26], "C18–Ru(s)": [2.33]}, "own_bonds_Å": {"C1–C5": 1.53, "C5–C8": 1.57, "C8–Si9": 1.97, "Si9–H10": 1.72, "Si9–H11": 1.5, "C8–C12": 1.53, "C12–C14": 1.42, "C14–C16": 1.49, "C8–C18": 1.53, "C16–C18": 1.42}, "bader_charge_e": -0.13, "bader_charges_e": {"C1": 0.03, "C5": 0.05, "C8": -0.57, "Si9": 1.79, "C12": -0.12, "C14": -0.13, "C16": -0.13, "C18": -0.12}, "work_function_eV": {"clean": 5.14, "with_it": 4.15}, "d_band_centre_of_the_bonded_atoms_when_clean_eV": -1.33, "largest_move_of_a_slab_atom_Å": 0.23, "wavenumbers_cm-1": "78 93 128 154 166 175 198 261 297 335 351 372 405 437 461 559 595 600 735 747 755 780 803 805 867 891 910 925 962 979 1015 1037 1053 1085 1093 1114 1217 1260 1291 1296 1320 1363 1367 1427 1447 1451 1522 2083 2907 2945 2946 3008 3014 3067 3081 3091 3098", "poses_and_their_eV_above_it_on_the_structures_mesh": [["Si to 2 Ru and 1 Si; H to 1 Ru; C to 1 Ru (×4)", 0.0], ["Si to 2 Ru and 1 Si; H to 1 Ru; C to 1 Ru (×4)", 0.02]], "structure_Å": "C1 0.00 0.00 4.79; H2 -0.17 -0.06 5.88; H3 -0.71 0.73 4.39; H4 1.01 0.40 4.65; C5 -0.17 -1.38 4.15; H6 -1.15 -1.80 4.44; H7 0.60 -2.06 4.55; C8 -0.08 -1.42 2.59; Si9 -1.64 -0.45 1.90; H10 -0.98 1.13 1.73; H11 -2.46 -0.09 3.10; C12 0.00 -2.90 2.22; H13 -0.76 -3.58 2.60; C14 1.37 -3.29 2.14; H15 1.76 -4.24 2.50; C16 2.20 -2.06 2.14; H17 3.23 -2.06 2.50; C18 1.33 -0.93 2.20; H19 1.68 0.04 2.56; Si(s) -0.30 -1.23 -0.22; Ru(s) -1.18 1.21 0.00; Ru(s) -2.80 -1.17 -0.09; Ru(s) 0.53 -3.55 0.05; Ru(s) 2.15 -1.20 0.04"}, "run_times": ["a search for a fragment's poses with the learned potential PET-MAD (83 atoms): 415 s on 16 vCPUs (AMD EPYC).", "relaxations with a learned potential, and not DFT (83 atoms): 32 s on one shared H100.", "rev-vdW-DF2 relaxation of a slab, 3 runs (64 to 83 atoms): 22 to 284 s each on 16 vCPUs (AMD EPYC, Intel Xeon).", "rev-vdW-DF2 single point on a slab, with a search for lower electronic states, 3 runs (64 to 83 atoms): 13 to 199 s each on 16 vCPUs (AMD EPYC).", "r²SCAN+rVV10 single point on a slab, with a search for lower electronic states, 2 runs (64 to 83 atoms): 79 to 80 s each on 16 vCPUs (AMD EPYC).", "optB88-vdW single point on a slab, with a search for lower electronic states, 2 runs (64 to 83 atoms): 22 to 40 s each on 16 vCPUs (AMD EPYC).", "RPBE single point on a slab, with a search for lower electronic states, 2 runs (64 to 83 atoms): 19 to 23 s each on 16 vCPUs (AMD EPYC).", "rev-vdW-DF2 force constants of an adsorbate by finite differences in the DFT code, 4 runs (83 atoms): 272 to 355 s each on 16 vCPUs (AMD EPYC)."]}